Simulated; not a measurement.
{"title": "Dissociative adsorption, on bare anatase TiO₂(101): MeOH dissociates at a bond to H", "sort": "dissociative adsorption", "process": "Steps of this sort occur in chemical vapour and atomic layer deposition. These molecules and this surface are one of many combinations that were calculated for comparison, and need not be a working process.", "equation": "MeOH → OMe* + H*", "notation": "A star marks what is bound to the surface.", "surface": "bare anatase TiO₂(101)", "molecules": ["MeOH, methanol"], "series": [{"series": "on several surfaces: MeOH dissociates at a bond to H", "what_changes": "the surface", "here": "bare anatase TiO₂(101)"}, {"series": "on bare anatase TiO₂(101): HY dissociates at a bond to H", "what_changes": "the molecule HY", "here": "MeOH"}], "method": {"slab": "The slab was cut from the bulk crystal, with 4 corrugated layers, of which the lowest is held. Its back is bare and relaxed. The cell has r²SCAN+rVV10's own lattice constants. For this record DFT relaxed all but the 36 held atoms of the slab's 144 (Ti₄₈O₉₆), in a periodic cell of 11.33 by 10.25 Å at 90° (1.16 nm²) that is 27.5 Å high. Any DFT that went into making the slab beforehand, as for its lattice constants, was done in our DFT code, another plane-wave PAW code.", "dft": "Plane-wave PAW DFT in VASP 6.6.1, with a cutoff of 500 eV, the Γ point alone, Gaussian smearing of 0.01 eV and a dipole correction. Each gas is one molecule in a box, at the same cutoff. The PAW datasets are VASP's C_GW_new, H_GW, O_GW_new and Ti_sv_GW, whose projectors are applied in real space on slabs. Structures were converged on r²SCAN+rVV10's own forces, to 0.03 eV/Å unless a doubt says otherwise, by our optimiser, in which a learned potential only chooses the next point. Each energy is then a single point from a fresh start, with its total moment held at a whole number. Where a closed shell on a slab had orbitals that polarise easily, or a narrow gap, a start with opposed moments was tried too, and a triplet if that won, if the gap was narrow or, in r²SCAN+rVV10, if one atom had filled and empty levels close together. A molecule with a small gap was tried at other total moments. Other methods began from r²SCAN+rVV10's moments, and on a slab kept an open shell's total. The lowest state is given, and that search can miss a lower one. The values in HSE06-D3(BJ), rev-vdW-DF2 and RPBE are such single points on r²SCAN+rVV10's structures, and not those methods' own minima or saddles. RPBE has no dispersion term, so can put a state that dispersion binds, as it does a large adsorbed molecule, far too high. Short launches in RPBE start each run, seed its spins, and print the charges of r²SCAN+rVV10's orbitals, which they then hold still. Their energies and forces, of which VASP can warn, aren't used.", "search": "Paths were searched with the potential PET-MAD (PET-MAD-S 1.6, learned from r²SCAN without spin), with D3(BJ) added. From 5 choices of reacting atoms it relaxed 203 poses with the bonds half made, tried to climb from 32 of them to saddles, and drove the bonds from 20 other starts, and found 50 paths, repeats included. The choices were of these sorts: with the molecule's H brought to an O atom bonded to two Ti, and its O to a Ti atom bonded to five O, across the bond between those; with the molecule's H brought to an O atom bonded to two Ti, and its O to a Ti atom bonded to five O; with the molecule's H brought to an O atom bonded to three Ti, and its O to a Ti atom bonded to five O, across the bond between those; with the molecule's H brought to an O atom bonded to three Ti, and its O to a Ti atom bonded to five O. A second learned potential made 159 further searches for saddles and relaxed 200 poses of the adsorbed gas. 5 of the lowest paths were then tried in DFT. The record gives one that runs downhill from the gas if there is one, and otherwise the lowest, preferring those without side reactions. Each saddle has a negative curvature in DFT, and was followed down on both sides. A lower path, or another reaction altogether, may exist. Any barrier between the gas and the path's start wasn't searched for in DFT.", "zero_point_terms": "They are harmonic, from the vibrations of 15 atoms at and around the reacting bonds, with all the others held. Each is for r²SCAN+rVV10's own states, and needn't suit a method whose value is between others. DFT's are from central differences of 0.03 Å, which soften the turning of an X–H, so that a free H₂'s or HF's reads up to about 200i cm⁻¹. "}, "known_errors": ["This sort of step missed our check against measurements. Against 2 measured activation energies of water's and methanol's sticking on Si(001), with zero-point terms added, r²SCAN+rVV10 was off by 0.45 eV on average (123% of their mean size), and too low in each. On the same structures the error was 0.27 eV (74%) in HSE06-D3(BJ), 0.33 eV (92%) in rev-vdW-DF2, 0.15 eV (40%) in RPBE. An apparent activation energy of sticking is only a rough measure of the saddle's energy from the gas. No precursor was checked. These checks, and any counts of repeated searches, are from calculations in our DFT code, another code. On our DFT code's structures for 81 cases, VASP's barriers and energies differed from that code's by a mean 0.016 eV in r²SCAN+rVV10 (1.4% of their mean size), by 0.009 eV or less in HSE06-D3(BJ) and RPBE (under 1%), and by 0.031 eV in rev-vdW-DF2 (3%). In the 38 quickest of 64 cases that were repeated whole, r²SCAN+rVV10's values differed by a median 0.013 eV (1%). But three of those searches ended with another path or site, and had values up to fourfold, or 1.5 eV, apart.", "In 97 random steps of this kind, searched with one potential, a second search with twice the tries found a path more than 0.1 eV lower, or one with no barrier, in 16, where barriers averaged 0.9 eV. Three slower ones hadn't ended, and neither search can find a mechanism that wasn't among its routes.", "In our DFT code, a finer k-mesh moved barriers and reaction energies by under 0.01 eV on average (under 1%), and by 0.17 eV at most.", "Energies are electronic ones, extrapolated to no smearing, with no zero-point, thermal or entropy terms and no spin–orbit coupling. They hold for this slab and coverage, and the slab's size wasn't varied for this case."], "reacting_bonds": {"site_and_mechanism": "with the molecule's H brought to an O atom bonded to two Ti, and its O to a Ti atom bonded to five O", "bonds_to_form": ["H150–O139", "O146–Ti135"], "bonds_to_break": ["H150–O146"]}, "outcome": "One saddle was found on the path.", "values": [{"quantity": "barrier", "definition": "The energy of the saddle less that of the path's start.", "eV": {"r²SCAN+rVV10": 0.65, "HSE06-D3(BJ)": 0.77, "rev-vdW-DF2": 0.57, "RPBE": 0.65}, "agreement": "The slab's 3 methods with dispersion span 0.20 eV, or 31% of r²SCAN+rVV10's value.", "zero_point_term_to_add_eV": {"r²SCAN+rVV10": -0.16}}, {"quantity": "saddle's energy from the gas", "definition": "The energy of the saddle less that of the reactants apart. It's negative where the saddle lies below the gas's level.", "eV": {"r²SCAN+rVV10": -0.52, "HSE06-D3(BJ)": -0.33, "rev-vdW-DF2": -0.47, "RPBE": 0.24}, "agreement": "The slab's 3 methods with dispersion agree on the sign, and span 0.19 eV, or 37% of r²SCAN+rVV10's value. RPBE, without dispersion, has the opposite sign to r²SCAN+rVV10.", "zero_point_term_to_add_eV": {"r²SCAN+rVV10": -0.09}}, {"quantity": "reverse barrier", "definition": "The energy of the saddle less that of the path's end.", "eV": {"r²SCAN+rVV10": 0.4, "HSE06-D3(BJ)": 0.49, "rev-vdW-DF2": 0.33, "RPBE": 0.46}, "agreement": "The slab's 3 methods with dispersion span 0.16 eV, or 40% of r²SCAN+rVV10's value.", "zero_point_term_to_add_eV": {"r²SCAN+rVV10": -0.09}}, {"quantity": "adsorption energy", "definition": "The energy of the path's start less that of the reactants apart. It's negative where the gas binds, before it reacts. Only places near the reacting sites were searched.", "eV": {"r²SCAN+rVV10": -1.18, "HSE06-D3(BJ)": -1.1, "rev-vdW-DF2": -1.04, "RPBE": -0.41}, "agreement": "The slab's 3 methods with dispersion agree on the sign, and span 0.14 eV, or 12% of r²SCAN+rVV10's value. RPBE, without dispersion, has the same sign as r²SCAN+rVV10.", "zero_point_term_to_add_eV": {"r²SCAN+rVV10": 0.07}}, {"quantity": "reaction energy", "definition": "The energy of the path's end less that of the reactants apart. It's negative where the step releases energy. The product is the minimum in which this path ends, and may not be the lowest.", "eV": {"r²SCAN+rVV10": -0.93, "HSE06-D3(BJ)": -0.83, "rev-vdW-DF2": -0.79, "RPBE": -0.23}, "agreement": "The slab's 3 methods with dispersion agree on the sign, and span 0.14 eV, or 15% of r²SCAN+rVV10's value. RPBE, without dispersion, has the same sign as r²SCAN+rVV10.", "zero_point_term_to_add_eV": {"r²SCAN+rVV10": 0.0}}], "rate_constants": {"about": "log₁₀ of rates in s⁻¹ over one saddle at one site, by harmonic transition-state theory. Each takes its method's energies, and r²SCAN+rVV10's quantum vibrations of the atoms that the zero-point terms cover, with those under 50 cm⁻¹ raised to that. The spread is that of the methods with dispersion. It isn't the whole error, since tunnelling, other paths, anharmonic motion and the other atoms' entropy are left out. None is given where a barrier is too low for the theory, or from a molecule that the method binds by under 3kT. They haven't been checked against measurements, and aren't rates of growth or etching.", "tables": [{"of": "From the gas over the saddle. It's for a free site and an ideal gas at 1 Torr, and holds while adsorbed molecules mostly desorb again. None is given where they would mostly fill the site.", "rates": [{"celsius": 400, "log10_per_second": {"r²SCAN+rVV10": null, "HSE06-D3(BJ)": 4.5, "rev-vdW-DF2": null, "RPBE": 0.3}}]}, {"of": "From the path's start over the saddle. The molecule can desorb instead, so this doesn't rank gases by how readily they react.", "rates": [{"celsius": 100, "log10_per_second": {"r²SCAN+rVV10": 5.9, "HSE06-D3(BJ)": 4.3, "rev-vdW-DF2": 7.0, "RPBE": 6.0}, "spread_in_decades": 2.7}, {"celsius": 200, "log10_per_second": {"r²SCAN+rVV10": 7.3, "HSE06-D3(BJ)": 6.1, "rev-vdW-DF2": 8.2, "RPBE": 7.4}, "spread_in_decades": 2.1}, {"celsius": 300, "log10_per_second": {"r²SCAN+rVV10": 8.3, "HSE06-D3(BJ)": 7.3, "rev-vdW-DF2": 9.0, "RPBE": 8.3}, "spread_in_decades": 1.7}, {"celsius": 400, "log10_per_second": {"r²SCAN+rVV10": 8.9, "HSE06-D3(BJ)": 8.1, "rev-vdW-DF2": 9.6, "RPBE": 9.0}, "spread_in_decades": 1.5}]}, {"of": "Backwards from the path's end over the saddle.", "rates": [{"celsius": 100, "log10_per_second": {"r²SCAN+rVV10": 7.6, "HSE06-D3(BJ)": 6.4, "rev-vdW-DF2": 8.7, "RPBE": 6.8}, "spread_in_decades": 2.3}, {"celsius": 200, "log10_per_second": {"r²SCAN+rVV10": 8.5, "HSE06-D3(BJ)": 7.5, "rev-vdW-DF2": 9.3, "RPBE": 7.9}, "spread_in_decades": 1.8}, {"celsius": 300, "log10_per_second": {"r²SCAN+rVV10": 9.1, "HSE06-D3(BJ)": 8.3, "rev-vdW-DF2": 9.7, "RPBE": 8.5}, "spread_in_decades": 1.4}, {"celsius": 400, "log10_per_second": {"r²SCAN+rVV10": 9.4, "HSE06-D3(BJ)": 8.8, "rev-vdW-DF2": 10.0, "RPBE": 9.0}, "spread_in_decades": 1.2}]}]}, "notes": ["A separate search over sites and conformers found no product of this equation alone that lies more than 0.05 eV below this path's.", "HSE06-D3(BJ)'s exact exchange is on VASP's coarser grid (PRECFOCK = Fast). "], "states": {"about": "All of these are r²SCAN+rVV10's, unless a key names another method. An atom's number is its place in the cell, and a bonded neighbour is any atom within about 1.3 times the sum of the covalent radii, which at a saddle can be a mere contact. Energies count from the surface before the step, with any arriving gas far away. An imaginary wavenumber is from DFT's curvature along a direction that the optimiser's model gave, so its size is roughly a lower limit. Stiff vibrations are the harmonic ones above 1300 cm⁻¹, of the atoms around the reacting bonds alone. A slab's gap and edges are those of the whole thin slab at its k-points, surface states and underside included, so they aren't the material's own. Where a molecule has no bound empty level, its LUMO is a state of its box. The dipole is the whole cell's, and is positive where its positive end is on top. Bader's charges are from VASP's smooth valence density, in basins that critic2 found, and in tests lay up to 0.23 e from those of our DFT code (about 6% of Si's, and 10% of H's). ", "in_order": [{"state": "the surface before the step", "is": "a minimum", "bonded_neighbours_Å": {"Ti135": "O111 1.77, O141 1.82, O129 1.97, O131 1.97, O122 2.03", "O139": "Ti133 1.82, Ti115 1.83"}, "bader_charges_e": {"Ti135": 2.27, "O139": -1.03}, "gap_eV": {"r²SCAN+rVV10": 2.89, "HSE06-D3(BJ)": 4.04}, "band_edges_from_the_vacuum_eV": {"r²SCAN+rVV10": {"highest_filled": -7.86, "lowest_empty": -4.97}, "HSE06-D3(BJ)": {"highest_filled": -8.58, "lowest_empty": -4.55}}, "dipole_e_Å": 0.0}, {"state": "the arriving gas", "is": "a molecule of CH₄O", "lengths_Å": {"H150–O146": 0.96}, "stiff_vibrations_per_cm": [1370, 1464, 1486, 1502, 2982, 3036, 3113, 3803], "bonded_neighbours_Å": {"O146": "H150 0.96, C145 1.42", "H150": "O146 0.96"}, "bader_charges_e": {"O146": -1.17, "H150": 0.61}, "homo_lumo_gap_eV": {"r²SCAN+rVV10": 6.37, "HSE06-D3(BJ)": 7.05}}, {"state": "the path's start", "is": "a minimum", "energy_eV": -1.18, "lengths_Å": {"H150–O139": 2.37, "O146–Ti135": 2.2, "H150–O146": 0.97}, "stiff_vibrations_per_cm": [1382, 1458, 1481, 1498, 3028, 3110, 3147, 3643], "bonded_neighbours_Å": {"Ti135": "O141 1.82, O111 1.85, O129 1.97, O131 1.98, O122 2.06, O146 2.20", "O139": "Ti133 1.84, Ti115 1.86", "O146": "H150 0.97, C145 1.44, Ti135 2.20", "H150": "O146 0.97"}, "bader_charges_e": {"Ti135": 2.33, "O139": -1.07, "O146": -1.21, "H150": 0.66, "sum over the atoms from the gas": 0.06}, "gap_eV": {"r²SCAN+rVV10": 2.88, "HSE06-D3(BJ)": 4.03}, "dipole_e_Å": 0.4}, {"state": "the saddle", "is": "a saddle", "energy_eV": -0.52, "lengths_Å": {"H150–O139": 1.17, "O146–Ti135": 2.0, "H150–O146": 1.33}, "angles_deg": {"O146–H150–O139": 165, "H150–O146–Ti135": 114}, "imaginary_wavenumber_per_cm": 964, "stiff_vibrations_per_cm": [1459, 1477, 1487, 1578, 2998, 3078, 3082], "bonded_neighbours_Å": {"Ti135": "O141 1.82, O131 1.96, O129 1.98, O146 2.00, O111 2.02, O122 2.08", "O139": "H150 1.17, Ti133 1.94, Ti115 1.99", "O146": "C145 1.42, Ti135 2.00", "H150": "O139 1.17"}, "bader_charges_e": {"Ti135": 2.34, "O139": -1.21, "O146": -1.17, "H150": 0.65, "sum over the atoms from the gas": 0.06}, "gap_eV": {"r²SCAN+rVV10": 2.45, "HSE06-D3(BJ)": 3.62}, "dipole_e_Å": 0.26}, {"state": "the path's end", "is": "a minimum", "energy_eV": -0.93, "lengths_Å": {"H150–O139": 0.97, "O146–Ti135": 1.8, "H150–O146": 2.66}, "stiff_vibrations_per_cm": [1448, 1471, 1478, 2979, 3052, 3069, 3717], "bonded_neighbours_Å": {"Ti135": "O146 1.80, O141 1.85, O129 1.98, O131 2.00, O122 2.10, O111 2.14", "O139": "H150 0.97, Ti133 1.98, Ti115 2.07", "O146": "C145 1.41, Ti135 1.80", "H150": "O139 0.97"}, "bader_charges_e": {"Ti135": 2.32, "O139": -1.28, "O146": -1.1, "H150": 0.67, "sum over the atoms from the gas": 0.19}, "gap_eV": {"r²SCAN+rVV10": 2.63, "HSE06-D3(BJ)": 3.75}, "dipole_e_Å": 0.3, "other_bonds_since_the_reactants": "O111–Ti135 lengthened by over a fifth"}]}, "structures": {"about": "Positions in Å of the reacting groups and the atoms that hold them, with the vacuum along +z. The slab is periodic in its plane, so two bonded atoms may be printed a cell apart. The minima and saddles are r²SCAN+rVV10's.", "the path's start": "O111 3.77 7.12 16.50; Ti115 1.89 3.84 17.33; O122 3.77 4.23 17.32; O129 1.86 5.66 18.10; O131 5.68 5.66 18.13; Ti133 1.90 1.06 17.93; Ti135 3.77 6.15 18.08; O139 1.96 2.69 18.79; O141 3.79 7.79 18.87; C145 4.76 5.18 20.99; O146 3.68 5.13 20.03; H147 4.37 4.92 21.97; H148 5.56 4.49 20.70; H149 5.12 6.21 20.99; H150 3.36 4.21 19.93", "the saddle": "O111 3.79 7.13 16.56; Ti115 1.90 3.94 17.17; O122 3.78 4.29 17.16; O129 1.84 5.70 17.98; O131 5.68 5.63 18.21; Ti133 1.95 1.11 17.95; Ti135 3.76 6.05 18.26; O139 2.16 2.83 18.80; O141 3.76 7.74 18.93; C145 4.23 4.63 20.92; O146 3.43 4.74 19.74; H147 3.66 4.12 21.69; H148 5.15 4.08 20.71; H149 4.48 5.63 21.28; H150 2.80 3.64 19.37", "the path's end": "O111 3.80 7.15 16.53; Ti115 1.92 3.95 17.21; O122 3.77 4.24 17.34; O129 1.84 5.67 18.09; O131 5.71 5.67 18.14; Ti133 1.91 0.97 17.87; Ti135 3.76 6.07 18.38; O139 1.99 2.69 18.85; O141 3.78 7.84 18.91; C145 4.75 5.33 21.07; O146 3.82 5.31 20.01; H147 4.25 5.01 21.99; H148 5.57 4.64 20.84; H149 5.15 6.34 21.20; H150 2.70 2.96 19.46"}, "run_times": ["search for the step's paths with the learned potential PET-MAD and D3(BJ) (150 atoms): 6,276 s on 16 vCPUs (AMD EPYC).", "first guesses at the step's saddles with the learned potential PET-MAD and D3(BJ) (150 atoms): 580 s on 16 vCPUs (Intel Xeon).", "searches for saddles and their ends with a learned potential, and not DFT, 3 runs (150 atoms): 20 to 109 s each on one shared H100.", "turning groups about their bonds, with no energies: 3 s on 4 vCPUs (AMD EPYC).", "relaxations with a learned potential, and not DFT, 2 runs (150 atoms): 49 to 55 s each on one shared H100.", "checks of the proposed structures with the learned potential PET-MAD and D3(BJ), 2 runs (150 atoms): 37 to 339 s each on 8 vCPUs (AMD EPYC).", "r²SCAN+rVV10 relaxation in VASP, with the learned potential PET-MAD choosing the steps, 9 runs (144 to 150 atoms): 831 to 1,469 s each on 32 vCPUs (AMD EPYC, Intel Xeon).", "r²SCAN+rVV10 single point in VASP, after a rough start in RPBE, 12 runs (144 to 150 atoms): 404 to 800 s each on 32 vCPUs (AMD EPYC, Intel Xeon).", "r²SCAN+rVV10 relaxation of a molecule in VASP, with the learned potential PET-MAD choosing the steps (6 atoms): 160 s on 8 vCPUs (Intel Xeon).", "r²SCAN+rVV10 single point of a molecule in VASP, after a rough start in RPBE (6 atoms): 90 s on 8 vCPUs (Intel Xeon).", "r²SCAN+rVV10 search for saddles and their ends in VASP, with the learned potential PET-MAD choosing the steps (150 atoms): 12,370 s on 32 vCPUs (AMD EPYC).", "search for the lowest product with the learned potential PET-MAD and D3(BJ) (150 atoms): 743 s on 16 vCPUs (AMD EPYC).", "rev-vdW-DF2 single point of a molecule in VASP, after a rough start in RPBE (6 atoms): 44 s on 8 vCPUs (Intel Xeon).", "RPBE single point of a molecule in VASP, after a rough start in RPBE (6 atoms): 26 s on 8 vCPUs (AMD EPYC).", "HSE06-D3(BJ) single point of a molecule in VASP, after a rough start in RPBE (6 atoms): 29 s on 8 vCPUs (Intel Xeon).", "rev-vdW-DF2 single point in VASP, after a rough start in RPBE, 4 runs (144 to 150 atoms): 345 to 713 s each on 16 vCPUs (AMD EPYC, Intel Xeon).", "RPBE single point in VASP, after a rough start in RPBE, 4 runs (144 to 150 atoms): 331 to 597 s each on 16 vCPUs (AMD EPYC).", "HSE06-D3(BJ) single point in VASP, after a rough start in RPBE, 4 runs (144 to 150 atoms): 2,200 to 3,134 s each on 32 vCPUs (AMD EPYC, Intel Xeon).", "r²SCAN+rVV10 force constants by finite differences in VASP, 4 runs (144 to 150 atoms): 9,139 to 14,904 s each on 32 vCPUs (AMD EPYC, Intel Xeon).", "r²SCAN+rVV10 force constants by finite differences in VASP (6 atoms): 867 s on 8 vCPUs (AMD EPYC)."]}